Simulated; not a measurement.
{"formula": "VCu4ZnAl2", "space_group": "P4/mmm", "property": "plasma frequency and Fermi velocity", "method": {"name": "r²SCAN", "program": "The DFT code and BoltzTraP2 26.3.1", "known_error": "In our tests on 28 metals, its plasma frequencies missed the measured ones by 13% in the median and were mostly too high, most of all in the magnets Fe and FeSn, at 1.7 and 2.6 times the measured."}, "notes": ["BoltzTraP2 interpolated the bands from 2963 irreducible k-points. The sums over the Fermi surface are at 300 K, without spin–orbit coupling, averaged over magnetic domains. The plasma frequency is Drude's, unscreened. All electrons are taken to have one mean free path λ, which isn't calculated. Correlations that make electrons heavier are left out.", "These are the figures of the magnetic order that is given, and can change much with that order.", "The remaining notes are on the crystal's structure and ground state.", "r²SCAN can give a metal moments that are too large, or that the real one lacks, and can choose the wrong order."], "caution": "The crystal's structure or ground state is in some doubt; see the notes after the results.", "values": {"plasma_frequency_eV": 3.37, "rms_fermi_velocity_1e5_m_per_s": 4.5, "resistivity_times_mean_free_path_1e-16_ohm_m2": 21.0, "lowest_plasma_frequency_eV": 2.05, "highest_plasma_frequency_eV": 3.87, "resistivity_times_mean_free_path_along_best_axis_1e-16_ohm_m2": 16.5, "resistivity_times_mean_free_path_along_worst_axis_1e-16_ohm_m2": 45.3}, "structure": {"cell": {"a": 3.998, "c": 6.438}, "sites": [["V", "1a", 0, 0, 0], ["Cu", "4i", 0, 0.5, 0.258], ["Zn", "1d", 0.5, 0.5, 0.5], ["Al", "1b", 0, 0, 0.5], ["Al", "1c", 0.5, 0.5, 0]], "relaxed_in": "r²SCAN", "starting_structure": "a calculated one from the Open Quantum Materials Database"}, "ground_state": {"method": "r²SCAN", "program": "dft", "energy_above_hull_meV_per_atom": 69, "magnetic_order": "antiferromagnetic"}, "notes_on_the_results": {"notes": ["The plasma frequency is 3.87 eV in the ab plane and 2.05 along c, with a root mean square of 3.37. On their own k-mesh, these sums have 0.28 states per eV and atom at the Fermi level.", "The resistivity times λ is 16.5 × 10⁻¹⁶ Ω m² in the ab plane and 45.3 along c, with a harmonic mean of 21.0.", "The remaining notes are on the crystal's structure and ground state.", "In its magnetic order, a distortion strains the crystal by up to 0.4%, which is averaged out in the structure that is given."]}, "run_times": {"this_property": ["r²SCAN single point with band energies, 19 runs (16 atoms, 432 k-points, spin-polarised): from 33 s (bands at 69 k-points) to 97 s (bands at 320 k-points) on 16 vCPUs (AMD EPYC), summing to 17 min.", "BoltzTraP2, band interpolation and Boltzmann transport, 5 runs (16 atoms, 14 bands): from 5 s (69 irreducible k-points) to 75 s (2,963 irreducible k-points) on 4 vCPUs (AMD EPYC), summing to 1.9 min.", "Together these used 4.5 vCPU-hours."]}}